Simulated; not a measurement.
{"material": "amorphous Sb₁₃Ga₁₂Se₄₇.₂Te₂₇.₈", "family": "chalcogenide glasses", "design": {"Ge": 0, "As": 0, "Sb": 13, "Si": 0, "Ga": 12, "chalcogens": {"Se": 63, "Te": 37}}, "nominal_atomic_percent": {"Sb": 13, "Ga": 12, "Se": 47.25, "Te": 27.75}, "method": "One small cell of this glass, which a learned potential quenched from the melt. r²SCAN-D3 in the DFT code relaxed the atoms without spin, in a cell whose volume the potential had set, and HSE06 was run on the result. A gap lies between a cell's highest filled and lowest empty levels at Γ. The gap without tail states leaves about four orbitals per hundred atoms out of each band. The formation energy is from the elements' crystals, with no correction. The quench is many orders of magnitude faster than any real melt's, and the glass has no hydrogen or pores, so a deposited film may be denser or lighter. This composition may crystallise or unmix when it is really melted. In tests r²SCAN-D3 lowered the potential's resting cells by 20 to 75 meV/atom, so the potential's structures are approximate. No glass with Sb and without Ge was compared with measurements. In such selenides this potential has given Sb four Se at 2.72 Å, where measured Ge–Ga–Sb–Se glasses have three at 2.58 Å, so this network may be its artefact.", "check_against_measurements": "None of these values has been checked against measurements.", "atoms_in_the_cell": {"Ga": 10, "Sb": 10, "Se": 38, "Te": 22}, "shows_crystalline_order": false, "formation_energy_ev_per_atom": -0.203, "relaxation": {"converged": true, "steps": 41, "energy_change_ev": -4.832, "largest_force_left_ev_per_angstrom": 0.048}, "structure_from_the_learned_potential": {"cubic_cell_side_angstrom": 13.55, "positions_angstrom": {"Ga": [[2.153, 6.131, 10.547], [11.118, 0.001, 1.206], [4.66, 7.269, 9.235], [4.963, 0.798, 1.977], [11.742, 5.813, 7.211], [10.776, 7.524, 1.029], [6.779, 5.07, 6.893], [0.024, 5.971, 2.787], [5.389, 4.16, 3.75], [13.117, 7.349, 12.784]], "Sb": [[7.065, 3.264, 9.995], [11.276, 2.624, 7.426], [9.684, 1.235, 11.858], [0.287, 11.904, 6.731], [12.631, 4.798, 10.586], [7.926, 12.464, 1.686], [3.211, 10.971, 9.259], [9.547, 12.072, 9.214], [9.944, 8.524, 7.77], [3.138, 0.924, 6.562]], "Se": [[5.242, 6.338, 2.619], [2.399, 10.197, 11.728], [3.304, 12.838, 1.017], [3.982, 7.274, 11.553], [1.301, 9.796, 7.996], [13.267, 3.609, 2.402], [6.818, 6.168, 9.083], [11.5, 5.573, 13.253], [8.443, 8.051, 1.145], [0.03, 7.392, 10.405], [7.28, 0.666, 10.452], [9.943, 12.593, 6.666], [4.661, 4.481, 6.004], [11.979, 9.29, 13.482], [11.513, 7.034, 3.229], [9.397, 10.159, 3.525], [12.152, 8.034, 6.509], [11.282, 10.141, 9.345], [3.799, 2.733, 2.681], [2.843, 6.047, 8.26], [5.888, 10.658, 0.77], [6.772, 0.94, 0.469], [7.792, 2.94, 7.501], [10.244, 6.221, 9.069], [1.391, 4.133, 11.609], [9.805, 12.079, 13.314], [7.579, 3.101, 3.67], [9.667, 3.585, 10.687], [10.629, 4.415, 5.648], [1.309, 0.197, 8.308], [5.227, 13.153, 7.428], [5.065, 9.419, 8.295], [13.439, 4.19, 7.994], [1.505, 6.221, 4.695], [9.643, 0.492, 2.988], [11.749, 1.887, 13.461], [5.769, 12.793, 3.705], [11.288, 0.26, 10.03]], "Te": [[8.005, 9.373, 11.021], [6.07, 11.083, 11.88], [1.671, 6.727, 0.767], [1.259, 0.638, 11.523], [2.411, 12.263, 4.928], [4.184, 0.765, 11.057], [5.968, 7.964, 4.402], [11.959, 10.489, 3.919], [12.34, 1.073, 5.3], [7.582, 6.967, 12.567], [8.22, 6.616, 5.293], [6.79, 4.121, 13.363], [2.213, 9.268, 1.778], [1.521, 1.037, 0.741], [8.325, 10.802, 5.799], [1.872, 8.756, 4.464], [8.815, 4.142, 1.67], [0.781, 2.845, 4.583], [0.267, 11.534, 11.785], [13.174, 12.247, 2.17], [4.081, 2.933, 9.4], [6.552, 0.889, 5.569]]}}, "structure_relaxed_by_dft": {"cubic_cell_side_angstrom": 13.55, "positions_angstrom": {"Ga": [[2.406, 6.209, 10.641], [11.316, 13.35, 1.599], [4.867, 7.448, 9.396], [4.839, 1.13, 1.796], [11.952, 6.177, 7.243], [10.775, 7.599, 0.976], [6.687, 5.059, 6.978], [0.28, 6.027, 2.95], [5.301, 4.422, 3.686], [13.277, 7.311, 13.019]], "Sb": [[7.039, 3.054, 10.168], [10.484, 3.427, 7.72], [9.804, 0.737, 11.836], [0.272, 11.829, 6.518], [12.935, 4.796, 10.505], [8.008, 12.242, 2.228], [3.387, 11.057, 8.889], [9.319, 12.18, 8.918], [9.063, 7.995, 7.762], [3.445, 1.188, 6.543]], "Se": [[5.401, 6.718, 2.821], [2.599, 10.3, 11.289], [3.526, 13.069, 0.551], [4.281, 7.229, 11.801], [1.552, 9.751, 7.549], [12.962, 3.893, 2.391], [6.893, 6.214, 9.08], [11.663, 5.596, 13.54], [8.447, 7.516, 1.398], [0.15, 7.338, 10.633], [6.891, 0.523, 10.325], [10.208, 11.889, 6.498], [4.619, 4.547, 5.977], [12.097, 9.32, 13.521], [11.786, 7.428, 3.296], [8.857, 9.949, 3.534], [11.631, 8.505, 7.022], [10.729, 10.709, 10.497], [3.787, 3.211, 2.248], [2.975, 6.499, 8.378], [6.291, 10.776, 0.884], [6.938, 1.137, 0.5], [7.846, 2.936, 7.53], [10.25, 5.83, 9.043], [1.626, 4.162, 11.65], [9.878, 11.747, 0.545], [7.525, 3.412, 3.611], [9.334, 3.272, 11.429], [10.667, 4.896, 5.528], [1.187, 0.365, 7.742], [5.098, 12.831, 7.095], [5.507, 9.627, 8.639], [0.008, 4.524, 7.922], [1.637, 6.302, 4.875], [10.402, 1.043, 3.466], [11.692, 1.513, 13.493], [5.194, 13.04, 3.535], [11.01, 0.52, 9.463]], "Te": [[8.805, 9.121, 11.21], [6.705, 10.755, 11.943], [1.881, 6.641, 0.9], [1.106, 0.676, 11.229], [1.773, 12.211, 4.069], [4.178, 0.695, 10.793], [5.669, 8.087, 4.941], [12.291, 9.773, 4.215], [12.074, 1.157, 5.369], [7.931, 6.489, 12.637], [8.305, 6.503, 5.386], [5.673, 5.08, 13.302], [2.687, 9.111, 1.828], [1.319, 0.795, 0.462], [8.068, 10.481, 5.841], [2.119, 8.822, 4.571], [7.89, 3.433, 1.091], [0.706, 2.459, 4.072], [0.391, 11.533, 11.008], [13.367, 11.488, 2.102], [3.828, 2.683, 8.908], [6.469, 0.676, 5.384]]}}, "run_times": ["a learned potential's quench at 0.5 K/ps in LAMMPS, 4 melts to a run, 4 runs (400 atoms): 4,925 to 5,523 s each on 4 vCPUs (AMD EPYC).", "a learned potential's quench of 6 small cells in LAMMPS (80 atoms): 211 s on 4 vCPUs (AMD EPYC).", "r²SCAN-D3 relaxation, 6 runs (79 to 81 atoms): 310 to 751 s each on 16 vCPUs (Intel Xeon).", "r²SCAN-D3 single point, 6 runs (79 to 81 atoms): 10 to 33 s each on 16 vCPUs (AMD EPYC, Intel Xeon).", "HSE06 single point, 6 runs (79 to 81 atoms): 41 to 75 s each on 16 vCPUs (Intel Xeon)."]}